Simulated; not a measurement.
{"material": "HfO2 with Y on 12.5% of the cation sites and Ta on 12.5% of the cation sites, stress-free", "series": ["Fluorite oxides with 4 Y on cation sites and 4 Ta on cation sites, in a cell of 32 formula units, stress-free: the host changes", "HfO2 with 4 X on cation sites and 4 Ta on cation sites, in a cell of 32 formula units, stress-free: the element X changes", "HfO2 with n Y on cation sites and n Ta on cation sites, in a cell of 32 formula units, stress-free: the number n changes"], "method": "Plane-wave PAW DFT in our DFT code, with static nuclei, in a neutral periodic cell of 32 formula units, Hf24Y4Ta4O64. Structures were searched with the learned potential PET-MAD, which also proposed the steps, and relaxed on r²SCAN+rVV10's forces at the k-point (¼, ¼, ¼). Values in r²SCAN, PBEsol and LDA are each relaxed again in that functional, on its own lattice, and HSE06's are single points on the r²SCAN+rVV10 structures. Energies, gaps and charges are taken on four k-points that include Γ, after a search for lower electronic states, which also tries spin in the main method, and in the others if the gap is narrow. A gap is between the last filled and the first empty level there, a defect's included. The smooth cutoff is centred at 570 eV, or 510 eV in HSE06. The cell's edges are free and its angles held, but for the monoclinic phase's own. The polar phase's long axis is a, its polar and spacer layers alternate along b, and its polar axis is c. Space groups are those of the pure oxides. Each phase was tested for a plateau by relaxing its atoms further, towards 0.001 eV/Å, and then its cell if they moved, and any fall of over 0.5 meV per formula unit was kept. The cations are in one fixed quasi-random arrangement. Coordinations are Hoppe's effective ones, with their weighted bond lengths. The search for the tetragonal phase leans against forms in which Hf and Zr lose their eighth bond, and of two searches for a sevenfold phase, one that keeps it whole is preferred to one that half collapses. Two cells' levels are lined up by the mean electrostatic potential at their O atoms. There is no vibrational, surface or interface energy.", "known_errors": ["The checks against measurements give mean differences, for r²SCAN+rVV10 unless another method is named. Our marks were set beforehand. A value's is in brackets, and changes between compositions or stresses have to be within 50% of their size, with 80% going the right way.", "The polar phase's lattice constants, against measured ones of HfO2 with Ce, Y or Zr and of ZrO2: 0.6% off on 16 values (mark 1%). This met our marks.", "The HSE06 gap, against a film of Hf0.5Zr0.5O2: 6% too high on 1 value (mark 10%). This met our marks.", "The tetragonal phase's energy over the monoclinic's at 0 K, against the heats of that change in hot HfO2 and ZrO2: 28% too high on 2 values (mark 30%); the change is 98% off. This missed our marks.", "Whether the dopants with which one lab found a high remanent polarisation (Y, La, Sr, Ba, Nd, Sm and Er) favour polar over monoclinic HfO2, at 6.25%, more than those with a low one (Al, Ga, In, Mg, Co and Ni): 42 of 42 pairs go the right way. This met our marks. The order within either group wasn't tested.", "Which way HfO2's phases move with more Y, Sr, Ba, Mg or Ce, against experiment: 5 of 6 go the right way. This met our marks. The wrong one is Mg's.", "Other dopants weren't checked, nor the effects of vacancies or strain.", "VASP's r²SCAN+rVV10 differs by 6% on 23 energies (of 36 meV per formula unit on average).", "In undoped crystals, on 33 energies (of 47 meV per formula unit on average), the differences from the RPA are 6% for r²SCAN+rVV10, 33% for r²SCAN, 13% for PBEsol, 35% for LDA and 50% for HSE06.", "A doped cell's stress-free phases are searched twice, the second time harder. So a lower form may remain.", "Another quasi-random arrangement of the dopants changed 84 energies between phases by 24% on average, and 28 meV per formula unit at most."], "doubts": ["Some of these results are doubtful; see the notes after them."], "energy_over_the_polar_phase_meV_per_formula_unit": {"monoclinic (P2₁/c)": {"methods_agree_on_the_sign": "yes"}, "antipolar orthorhombic (Pbca)": {"methods_agree_on_the_sign": "yes"}, "tetragonal (P4₂/nmc)": {"methods_agree_on_the_sign": "yes"}, "non-polar orthorhombic (Pbcn)": {"methods_agree_on_the_sign": "no among these, but there is no value in LDA"}}, "lowest_of_these": {"r²SCAN+rVV10": "monoclinic", "r²SCAN": "monoclinic", "PBEsol": "monoclinic", "LDA": "monoclinic", "HSE06": "monoclinic"}, "r²SCAN+rVV10_over_the_polar_phase_in_two_other_quasi_random_arrangements_searched_once_meV_per_formula_unit": [{"monoclinic": -38.7, "antipolar": -16.5, "tetragonal": 37.0, "Pbcn": 33.0}, {"monoclinic": -35.0, "antipolar": -17.3}], "changes": {"from": "HfO2, stress-free", "the monoclinic (P2₁/c) phase's energy over the polar phase's, in meV per formula unit": {"methods_agree_on_the_sign": "yes"}, "the antipolar orthorhombic (Pbca) phase's energy over the polar phase's, in meV per formula unit": {"methods_agree_on_the_sign": "yes"}, "the tetragonal (P4₂/nmc) phase's energy over the polar phase's, in meV per formula unit": {"methods_agree_on_the_sign": "yes"}, "the non-polar orthorhombic (Pbcn) phase's energy over the polar phase's, in meV per formula unit": {"methods_agree_on_the_sign": "yes among these, but there is no value in LDA"}, "the polar phase's gap, in eV": {"r²SCAN+rVV10": -0.88, "r²SCAN": -0.86, "PBEsol": -0.77, "LDA": -0.78, "HSE06": -0.91, "methods_agree_on_the_sign": "yes"}, "the polar phase's last filled and first empty levels, in eV": {"HSE06": [0.07, -0.84]}}, "phases": {"polar orthorhombic (Pca2₁)": {"search": "PET-MAD relaxed 51 starts, of which 51 kept this phase, and r²SCAN+rVV10 refined 2.", "r²SCAN+rVV10": {"a_b_c_A": [5.246, 5.041, 5.068], "volume_per_cation_site_A3": 33.51, "by_element": {"Y": {"coordination": 6.7, "bond_A": 2.254, "bader_charge_e": 2.25}, "Hf": {"coordination": 6.7, "bond_A": 2.133, "bader_charge_e": 2.73}, "Ta": {"coordination": 6.5, "bond_A": 2.04, "bader_charge_e": 3.03}, "O": {"coordination": 3.3, "bond_A": 2.126, "bader_charge_e": -1.35}}, "mean_anion_shifts_from_fluorite_A": {"tetragonal_along_a": 0.352, "polar_along_c": 0.284, "antipolar_along_c": 0.282}, "rms_shift_from_the_pure_phase_A": 0.1}, "r²SCAN": {"a_b_c_A": [5.265, 5.053, 5.085]}, "PBEsol": {"a_b_c_A": [5.242, 5.039, 5.066]}, "LDA": {"a_b_c_A": [5.195, 4.999, 5.021]}, "gap_eV": {"r²SCAN+rVV10": 4.1, "r²SCAN": 4.12, "PBEsol": 3.61, "LDA": 3.59, "HSE06": 5.23}}, "monoclinic (P2₁/c)": {"search": "PET-MAD relaxed 51 starts, of which 51 kept this phase, and r²SCAN+rVV10 refined 2.", "r²SCAN+rVV10": {"a_b_c_A": [5.263, 5.106, 5.21], "angles_deg": [90.0, 90.0, 99.1], "volume_per_cation_site_A3": 34.56, "by_element": {"Y": {"coordination": 6.7, "bond_A": 2.242, "bader_charge_e": 2.23}, "Hf": {"coordination": 6.7, "bond_A": 2.128, "bader_charge_e": 2.72}, "Ta": {"coordination": 6.5, "bond_A": 2.042, "bader_charge_e": 3.03}, "O": {"bond_A": 2.125, "bader_charge_e": -1.35}}}, "r²SCAN": {"a_b_c_A": [5.309, 5.132, 5.205], "angles_deg": [90.0, 90.0, 99.3]}, "PBEsol": {"a_b_c_A": [5.28, 5.114, 5.199], "angles_deg": [90.0, 90.0, 99.5]}, "LDA": {"a_b_c_A": [5.219, 5.065, 5.166], "angles_deg": [90.0, 90.0, 99.4]}, "gap_eV": {"r²SCAN+rVV10": 3.91, "r²SCAN": 3.89, "PBEsol": 3.39, "LDA": 3.39, "HSE06": 5.02}, "last_filled_and_first_empty_levels'_shifts_from_the_polar_phase_eV": {"HSE06": [0.02, -0.2]}}, "antipolar orthorhombic (Pbca)": {"search": "PET-MAD relaxed 51 starts, of which 51 kept this phase, and r²SCAN+rVV10 refined 2.", "r²SCAN+rVV10": {"a_b_c_A": [5.231, 5.014, 5.072], "volume_per_cation_site_A3": 33.25, "by_element": {"Y": {"coordination": 6.8, "bond_A": 2.254, "bader_charge_e": 2.24}, "Hf": {"coordination": 6.8, "bond_A": 2.136, "bader_charge_e": 2.73}, "Ta": {"coordination": 6.7, "bond_A": 2.048, "bader_charge_e": 3.04}, "O": {"bond_A": 2.129, "bader_charge_e": -1.35}}}, "r²SCAN": {"a_b_c_A": [5.241, 5.028, 5.087]}, "PBEsol": {"a_b_c_A": [5.228, 5.012, 5.069]}, "LDA": {"a_b_c_A": [5.187, 4.97, 5.024]}, "gap_eV": {"r²SCAN+rVV10": 3.97, "r²SCAN": 3.98, "PBEsol": 3.49, "LDA": 3.47, "HSE06": 5.11}, "last_filled_and_first_empty_levels'_shifts_from_the_polar_phase_eV": {"HSE06": [-0.04, -0.16]}}, "tetragonal (P4₂/nmc)": {"search": "PET-MAD relaxed 51 starts, of which 51 kept this phase, and r²SCAN+rVV10 refined 2.", "r²SCAN+rVV10": {"a_b_c_A": [5.096, 5.165, 5.084], "volume_per_cation_site_A3": 33.45, "by_element": {"Y": {"coordination": 7.8, "bond_A": 2.313, "bader_charge_e": 2.27}, "Hf": {"coordination": 6.8, "bond_A": 2.141, "bader_charge_e": 2.74}, "Ta": {"coordination": 5.0, "bond_A": 1.956, "bader_charge_e": 3.0}, "O": {"coordination": 3.2, "bond_A": 2.129, "bader_charge_e": -1.36}}, "rms_shift_from_the_pure_phase_A": 0.23, "share_of_Hf_and_Zr_with_eight_bonds_of_those_that_vacancies_allow": 0.79}, "r²SCAN": {"a_b_c_A": [5.107, 5.19, 5.094]}, "PBEsol": {"a_b_c_A": [5.093, 5.156, 5.081]}, "LDA": {"a_b_c_A": [5.051, 5.097, 5.04]}, "gap_eV": {"r²SCAN+rVV10": 4.26, "r²SCAN": 4.29, "PBEsol": 3.75, "LDA": 3.71, "HSE06": 5.41}, "last_filled_and_first_empty_levels'_shifts_from_the_polar_phase_eV": {"HSE06": [-0.07, 0.11]}}, "non-polar orthorhombic (Pbcn)": {"search": "PET-MAD relaxed 51 starts, of which 51 kept this phase, and r²SCAN+rVV10 refined 2.", "r²SCAN+rVV10": {"a_b_c_A": [5.711, 4.934, 5.218], "volume_per_cation_site_A3": 36.75, "by_element": {"Y": {"coordination": 5.8, "bond_A": 2.22, "bader_charge_e": 2.26}, "Hf": {"coordination": 5.8, "bond_A": 2.081, "bader_charge_e": 2.74}, "Ta": {"coordination": 5.6, "bond_A": 1.982, "bader_charge_e": 3.05}, "O": {"bond_A": 2.075, "bader_charge_e": -1.36}}}, "r²SCAN": {"a_b_c_A": [5.749, 4.933, 5.241]}, "PBEsol": {"a_b_c_A": [5.718, 4.932, 5.216]}, "gap_eV": {"r²SCAN+rVV10": 4.72, "r²SCAN": 4.72, "PBEsol": 4.21, "HSE06": 5.85}, "last_filled_and_first_empty_levels'_shifts_from_the_polar_phase_eV": {"HSE06": [-0.34, 0.28]}}}, "r²SCAN+rVV10_structure_of_the_polar_phase": {"cell_A": [[10.493, 0.0, 0.0], [0.0, 10.081, 0.0], [0.0, 0.0, 10.137]], "fractional_positions": {"Y": "0.0124 0.0063 0.0028; 0.4876 0.2415 0.2523; 0.5152 0.5049 0.5011; 0.7624 0.7461 0.9976", "Hf": "0.0187 0.0070 0.5012; 0.9871 0.2420 0.2529; 0.9875 0.2410 0.7522; 0.0141 0.5080 0.0003; 0.0163 0.5062 0.5001; 0.9831 0.7417 0.2529; 0.9826 0.7414 0.7479; 0.2357 0.0092 0.2480; 0.2342 0.0096 0.7509; 0.2646 0.2389 0.9981; 0.2681 0.2370 0.4999; 0.2320 0.5085 0.7544; 0.2665 0.7433 0.0005; 0.2649 0.7418 0.5014; 0.5177 0.0139 0.9984; 0.5158 0.0068 0.4974; 0.4823 0.2406 0.7488; 0.5148 0.5080 0.9997; 0.4853 0.7418 0.2502; 0.7358 0.0103 0.2500; 0.7355 0.0107 0.7499; 0.7654 0.2435 0.9993; 0.7676 0.2373 0.4973; 0.7669 0.7406 0.4984", "Ta": "0.2316 0.5095 0.2491; 0.4811 0.7432 0.7508; 0.7330 0.5114 0.2461; 0.7339 0.5079 0.7500", "O": "0.1350 0.1541 0.1312; 0.1189 0.1427 0.3763; 0.1329 0.1430 0.6253; 0.1251 0.1518 0.8709; 0.0669 0.4173 0.1885; 0.1868 0.4101 0.4212; 0.0672 0.4090 0.6786; 0.1826 0.4121 0.9327; 0.1388 0.6401 0.1281; 0.1155 0.6410 0.3751; 0.1352 0.6411 0.6244; 0.1148 0.6434 0.8764; 0.0756 0.9040 0.1917; 0.1862 0.9087 0.4351; 0.0699 0.9084 0.6795; 0.1951 0.9091 0.9269; 0.3755 0.1030 0.1198; 0.3667 0.0916 0.3788; 0.3832 0.1016 0.6263; 0.3710 0.1058 0.8727; 0.3095 0.3564 0.1794; 0.4322 0.3227 0.4462; 0.3167 0.3423 0.6829; 0.4329 0.3405 0.9337; 0.3823 0.6028 0.1271; 0.3555 0.6049 0.3696; 0.3864 0.6158 0.6351; 0.3648 0.6088 0.8763; 0.3223 0.8402 0.1770; 0.4369 0.8318 0.4329; 0.3206 0.8385 0.6853; 0.4413 0.8353 0.9223; 0.6376 0.1390 0.1196; 0.6260 0.1372 0.3796; 0.6326 0.1411 0.6258; 0.6152 0.1560 0.8747; 0.5783 0.4175 0.1740; 0.6919 0.4036 0.4113; 0.5762 0.4094 0.6958; 0.6897 0.4186 0.9273; 0.6313 0.6401 0.1302; 0.6258 0.6464 0.3702; 0.6409 0.6449 0.6340; 0.6061 0.6400 0.8665; 0.5702 0.9067 0.1759; 0.6833 0.9071 0.4316; 0.5630 0.8983 0.6805; 0.6801 0.9255 0.9221; 0.8782 0.1191 0.1316; 0.8714 0.1024 0.3771; 0.8858 0.1109 0.6249; 0.8606 0.1151 0.8699; 0.8184 0.3534 0.1825; 0.9375 0.3354 0.4359; 0.8148 0.3499 0.6826; 0.9382 0.3368 0.9358; 0.8822 0.6013 0.1294; 0.8647 0.5989 0.3727; 0.8798 0.6012 0.6227; 0.8664 0.5891 0.8655; 0.8266 0.8474 0.1878; 0.9371 0.8328 0.4362; 0.8168 0.8429 0.6768; 0.9375 0.8300 0.9173"}}, "notes_on_the_results": {"doubts": ["In LDA, the Pbcn phase relaxed to a structure nearer to the polar phase. It ended 0.09 Å rms from the pure polar phase, with 0 atoms over 0.7 Å from its sites, and 4% of the way to another variant of it."]}, "run_times": ["one phase's search with PET-MAD, and its r²SCAN+rVV10 relaxations in our DFT code, 3 runs (96 atoms): 257 to 397 s each on 4 vCPUs (AMD EPYC).", "one phase's search with PET-MAD, and its r²SCAN+rVV10 relaxations in our DFT code, 17 runs (96 atoms): 133 to 907 s each on 8 vCPUs (AMD EPYC).", "tighter r²SCAN+rVV10 relaxations of the phases in our DFT code, 15 runs (96 atoms): 54 to 334 s each on 8 vCPUs (AMD EPYC, Intel Xeon).", "r²SCAN+rVV10 single points in our DFT code, with a search for lower electronic states and Bader charges (96 atoms): 922 s on 16 vCPUs (AMD EPYC).", "the phases, bands and saddle relaxed again in r²SCAN, in our DFT code, with steps from PET-MAD (96 atoms): 4,604 s on 8 vCPUs (AMD EPYC).", "tighter r²SCAN relaxations of the phases in our DFT code (96 atoms): 376 s on 8 vCPUs (AMD EPYC).", "r²SCAN single points in our DFT code, with a search for lower electronic states (96 atoms): 409 s on 16 vCPUs (AMD EPYC).", "the phases, bands and saddle relaxed again in PBEsol, in our DFT code, with steps from PET-MAD (96 atoms): 1,454 s on 8 vCPUs (AMD EPYC).", "tighter PBEsol relaxations of the phases in our DFT code (96 atoms): 228 s on 8 vCPUs (AMD EPYC).", "PBEsol single points in our DFT code, with a search for lower electronic states (96 atoms): 151 s on 16 vCPUs (AMD EPYC).", "the phases, bands and saddle relaxed again in LDA, in our DFT code, with steps from PET-MAD (96 atoms): 4,090 s on 8 vCPUs (AMD EPYC).", "tighter LDA relaxations of the phases in our DFT code (96 atoms): 196 s on 8 vCPUs (AMD EPYC).", "LDA single points in our DFT code, with a search for lower electronic states (96 atoms): 136 s on 16 vCPUs (AMD EPYC).", "HSE06 single points in our DFT code, with a search for lower electronic states (96 atoms): 92 s on one H200.", "r²SCAN+rVV10 single points in our DFT code, with a search for lower electronic states, 3 runs (96 atoms): 123 to 203 s each on 16 vCPUs (AMD EPYC).", "HSE06 single points in our DFT code, with a search for lower electronic states (96 atoms): 84 s on one H100."]}